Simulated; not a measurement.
{"reaction": "Sc(iBu)Cl2 → ScCl2 + iBu", "what": "Loss of iBu from dichloro(isobutyl)scandium as a radical, in the gas", "ligands": {"iBu": "isobutyl"}, "about": "Each species is calculated as one uncharged molecule in vacuum, in its lowest form found, whatever its form in a real solid, liquid or vapour. Molecules are chosen to fill series, and some have never been made.", "series": ["Loss of iBu from M(iBu)Cl2 as a radical, in the gas", "Loss of X from ScCl2X as a radical, in the gas", "Loss of iBu from Sc(iBu)Z2 as a radical, in the gas"], "method": {"program": "The DFT code, in Gaussian basis sets, with all electrons and scalar relativity (X2C).", "structures": "Shapes, conformers and spins were searched with the learned potential OrbMol-v2. The lowest few of each spin were then relaxed in PBE0-D3(BJ), which also gave the harmonic vibrations. That used x2c-TZVPPall on C and H, and the energies' basis on other atoms.", "energies": "Single points on those structures, each with a search for lower electronic states, in x2c-TZVPPall (quadruple zeta from K on) with added diffuse functions, and with no counterpoise correction. Open shells are unrestricted, and so is a singlet where that lowers it. Each species has the spin that is lowest in ωB97M-V, which is the main method. ωB97M(2) is a double hybrid. Its second-order term can fail badly for a partly filled d shell, above all in the first row.", "CCSD(T)": "On restricted Hartree–Fock orbitals, in x2c-TZVPPall, plus MP2's change on going to x2c-QZVPPall with added diffuse functions. Hf to Hg instead have cc-pwCVTZ-PP and cc-pwCVQZ-PP, with core potentials. The valence is correlated, with any shells just under it, and the rest is frozen. It isn't extrapolated to a complete basis.", "thermal_terms": "An ideal gas at 1 bar, of rigid rotors with PBE0-D3(BJ)'s unscaled harmonic vibrations. The entropy of modes under about 100 cm⁻¹ is damped by Grimme's formula. Only one conformer counts, so entropies and free energies of floppy molecules are rough. All the methods share these terms, and the spin–orbit shift.", "charges_and_bond_orders": "Intrinsic charges and spin populations come from the DFT code's own form of intrinsic atomic orbitals, and bond orders are Wiberg–Mayer indices in similar orbitals.", "spin_orbit_coupling": "Only degenerate radicals' first-order lowering is counted, from their PBE0 orbitals, or for a free atom from the DFT code's built-in PBE atom."}, "check_against_measurements": "This reaction counts as unchecked, as the check had too few cases like it. On 30 measured transition metals' bond enthalpies (nearly all to F, Cl or methyl, and none of them to Zr or Hf), ωB97M-V is off by a mean of 18 kJ/mol (4.8%), and passes the marks that were set beforehand.", "check_of_the_search": "Of 139 random reactions that were searched again, with 2.5 times the effort and other random starts, 0 of 263 species and 2 of 32 saddles came out over 4 kJ/mol lower. The largest fall in a barrier was 41 kJ/mol (13%). The reaction enthalpies moved by a mean of 0.1 kJ/mol (0.04%). That leaves out 1 whose repeat hadn't ended.", "products_less_reactants": {"enthalpy_at_298_K_kJ_per_mol": {"ωB97M-V": 283.4, "PBE0-D3(BJ)": 280.1, "r²SCAN-D4": 274.2, "ωB97M(2)": 291.5, "CCSD(T)": 304.7}, "agreement": "The 5 values agree on its sign. They span 31 kJ/mol, or 11% of ωB97M-V's.", "its_parts_kJ_per_mol": {"ωB97M-V electronic energy": 291.0, "spin–orbit shift": 0.0, "PBE0-D3(BJ) zero-point energy": -9.3, "heating to 298 K": 1.7}, "PBE0-D3(BJ)_entropy_at_298_K_J_per_mol_K": 185, "ωB97M-V_Gibbs_energy_at_1_bar_kJ_per_mol": {"298 K": 228, "500 K": 189, "700 K": 149}, "D3(BJ)_dispersion's_part_of_PBE0's_value_kJ_per_mol": 17.3}, "the_broken_bond_in_PBE0-D3(BJ)": {"ligand": "iBu", "distances_Å": {"Sc–C": 2.124}, "bond_order": 0.81, "relaxed_force_constant_N_per_m": 179, "ligand's_intrinsic_charge_e": -0.29, "ligand's_Bader_charge_e": -0.49, "electronic_energy_to_part_the_unrelaxed_fragments_kJ_per_mol": 331, "their_relaxation_afterwards_kJ_per_mol": {"the rest": -2, "the ligand": -42}}, "ceilings_on_the_rate": {"method": "A rough ceiling, as no path was searched: the equilibrium constant, times the rate at which the two products would rejoin if every collision of hard spheres 5 Å across did so, and at most kT/h. A barrier to rejoining, a change of spin or the need to line up makes the real rate lower, perhaps by powers of ten. It's the forward rate alone, in the high-pressure limit, so a small molecule at a reactor's pressure can be far slower, and a surface far faster. The rates aren't checked against measurements, and an error of 10 kJ/mol changes one 8-fold at 300 °C. The methods share their entropies, whose error can be tenfold too, and isn't in the spread.", "200 °C": {"log10_of_the_rate_per_s": {"ωB97M-V": -11.6, "PBE0-D3(BJ)": -11.3, "r²SCAN-D4": -10.6, "ωB97M(2)": -12.5, "CCSD(T)": -14.0}, "spread_across_methods_in_powers_of_ten": 3.4, "in_ωB97M-V": {"set_by": "the products' parting", "ΔH_kJ_per_mol": 282, "log10_of_the_prefactor_of_exp(−ΔH/RT)_per_s": 19.5}}, "300 °C": {"log10_of_the_rate_per_s": {"ωB97M-V": -6.1, "PBE0-D3(BJ)": -5.8, "r²SCAN-D4": -5.3, "ωB97M(2)": -6.9, "CCSD(T)": -8.1}, "spread_across_methods_in_powers_of_ten": 2.8, "in_ωB97M-V": {"set_by": "the products' parting", "ΔH_kJ_per_mol": 281, "log10_of_the_prefactor_of_exp(−ΔH/RT)_per_s": 19.5}}, "400 °C": {"log10_of_the_rate_per_s": {"ωB97M-V": -2.3, "PBE0-D3(BJ)": -2.0, "r²SCAN-D4": -1.6, "ωB97M(2)": -2.9, "CCSD(T)": -3.9}, "spread_across_methods_in_powers_of_ten": 2.4, "in_ωB97M-V": {"set_by": "the products' parting", "ΔH_kJ_per_mol": 279, "log10_of_the_prefactor_of_exp(−ΔH/RT)_per_s": 19.4}}}, "species": [{"species": "Sc(iBu)Cl2", "name": "dichloro(isobutyl)scandium", "formula": "C4H9Cl2Sc", "spin": "singlet", "starts_relaxed": {"by the learned potential": 32, "by DFT, until clearly higher": 3}, "in_PBE0-D3(BJ)": {"bonds_to_the_centre": [{"ligand": "iBu", "count": 1, "distances_Å": {"Sc–C": 2.124}, "bond_order": 0.81, "relaxed_force_constant_N_per_m": 179, "ligand's_intrinsic_charge_e": -0.29}, {"ligand": "Cl", "count": 2, "distances_Å": {"Sc–Cl": 2.307}, "bond_order": 0.85, "relaxed_force_constant_N_per_m": 188, "ligand's_intrinsic_charge_e": -0.49}], "angles_degrees": {"C–Sc–Cl": [114], "Cl–Sc–Cl": [127]}, "centre's_charge_e": {"intrinsic": 1.27, "Bader": 1.93}, "dipole_moment_D": 4.4, "highest_filled_level_eV": -7.0, "orbital_gap_eV": 5.43, "zero_point_energy_kJ_per_mol": 320.7, "entropy_at_298_K_J_per_mol_K": 428, "strongest_harmonic_infrared_bands_[cm⁻¹,km/mol]": [[164, 37], [356, 36], [383, 46], [497, 129], [597, 55]], "atoms_Å": "Sc 0.000 0.000 0.000; C 2.729 -2.312 -0.376; C 1.669 -2.007 0.671; C 1.980 -0.626 1.312; C 0.244 -2.108 0.087; H 2.635 -1.635 -1.230; H 3.740 -2.207 0.027; H 2.613 -3.330 -0.747; H 1.770 -2.719 1.496; H 1.215 -0.292 2.035; H 2.908 -0.663 1.879; H 2.182 0.174 0.568; H 0.219 -2.725 -0.810; H -0.455 -2.522 0.820; Cl 0.742 0.960 -1.962; Cl -1.616 0.830 1.423"}}, {"species": "ScCl2", "name": "scandium dichloride", "formula": "Cl2Sc", "spin": "doublet", "⟨S²⟩_in_ωB97M-V": 0.751, "starts_relaxed": {"by the learned potential": 8, "by DFT, until clearly higher": 3}, "in_PBE0-D3(BJ)": {"bonds_to_the_centre": [{"ligand": "Cl", "count": 2, "distances_Å": {"Sc–Cl": 2.284}, "bond_order": 0.89, "relaxed_force_constant_N_per_m": 189, "ligand's_intrinsic_charge_e": -0.49}], "angles_degrees": {"Cl–Sc–Cl": [135]}, "centre's_charge_e": {"intrinsic": 0.98, "Bader": 1.46}, "centre's_intrinsic_spin_population": 1.03, "dipole_moment_D": 3.52, "highest_filled_level_eV": -5.46, "orbital_gap_eV": 2.85, "zero_point_energy_kJ_per_mol": 5.2, "entropy_at_298_K_J_per_mol_K": 300, "strongest_harmonic_infrared_bands_[cm⁻¹,km/mol]": [[350, 75], [462, 177]], "atoms_Å": "Sc 0.000 0.000 0.000; Cl 2.242 -0.283 -0.335; Cl -1.872 -0.150 -1.300"}}, {"species": "iBu", "name": "isobutyl radical", "formula": "C4H9", "smiles": "[CH2]C(C)C", "spin": "doublet", "⟨S²⟩_in_ωB97M-V": 0.753}], "run_times": ["search over shapes, conformers and spins, with the learned potential OrbMol-v2, 3 runs (3 to 16 atoms): 13 to 52 s each on 4 vCPUs (AMD EPYC, Intel Xeon).", "PBE0-D3(BJ) relaxations and vibrations, in the DFT code (16 atoms): 266 s on 8 vCPUs (AMD EPYC).", "single points in four functionals, with PBE0's charges and bond orders, in the DFT code (16 atoms): 181 s on 8 vCPUs (AMD EPYC).", "PBE0-D3(BJ) relaxations and vibrations, in the DFT code, 2 runs (3 to 13 atoms): 43 to 293 s each on 4 vCPUs (AMD EPYC).", "single points in four functionals, with PBE0's charges and bond orders, in the DFT code, 2 runs (3 to 13 atoms): 35 to 111 s each on 4 vCPUs (AMD EPYC).", "CCSD(T) in a triple-zeta basis, and MP2 in a quadruple-zeta one, in the DFT code (16 atoms): 301 s on 16 vCPUs (Intel Xeon).", "CCSD(T) in a triple-zeta basis, and MP2 in a quadruple-zeta one, in the DFT code (3 atoms): 61 s on 4 vCPUs (AMD EPYC).", "CCSD(T) in a triple-zeta basis, and MP2 in a quadruple-zeta one, in the DFT code (13 atoms): 80 s on 8 vCPUs (AMD EPYC).", "PBE0-D3(BJ) single points of the two unrelaxed fragments, in the DFT code (3 atoms): 13 s on 4 vCPUs (AMD EPYC)."]}